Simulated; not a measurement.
{"formula": "Fe2SnCl6", "space_group": "C2/m", "property": "refractive index and optical absorption", "method": {"name": "r²SCAN+U by independent particles, moved to HSE06's gap, without excitons, local fields, phonons or spin–orbit coupling", "program": "dft", "known_error": "We have no test on magnets, and in our tests on 54 other crystals with direct gaps over 1.2 eV, it missed the refractive index measured below the gap by 3% on average."}, "notes": ["In a magnet one shift for all transitions is crude, and those within an ion's own shell, which colour many such crystals, are missing.", "The onsets share the error of HSE06's gap. In our tests on 44 magnetic insulators of 3d metals, HSE06 missed the measured gap, mostly an edge of absorption, by 0.7 eV on average, and was usually too wide.", "The remaining notes are on the crystal's structure and ground state.", "In our tests on five chlorides and bromides, the gap in r²SCAN with a U was up to 1.5 eV too narrow.", "r²SCAN+U can choose the wrong magnetic order, or give one to a crystal that really has none.", "With a U, an order of the d orbitals can distort a crystal far more than it really does."], "values": {"refractive_index_at_long_wavelengths": 2.0, "electronic_permittivity": 4.02, "refractive_index_at_589_nm": 2.08, "refractive_index_at_589_nm_by_polarisation": {"at 11° from a": 2.07, "along b": 2.08, "at 12° from c": 2.09}, "birefringence_at_long_wavelengths": 0.01, "birefringence_at_589_nm": 0.013, "abbe_number": 17, "onset_of_direct_absorption_at_1_per_μm_eV": 3.36, "onset_above_band_gap_eV": 0.09, "onset_of_direct_absorption_at_10_per_μm_eV": 4.15, "direct_absorption_at_589_nm_per_μm": 0, "efficiency_of_an_ideal_solar_cell_0.5_μm_thick_by_direct_absorption_percent": 1.8}, "structure": {"cell": {"a": 6.483, "b": 11.008, "c": 6.165, "beta": 90.61}, "sites": [["Fe", "4g", 0, 0.3315, 0], ["Sn", "2c", 0, 0, 0.5], ["Cl", "4i", 0.3616, 0, 0.7701], ["Cl", "8j", 0.1811, 0.1808, 0.2285]], "relaxed_in": "r²SCAN+U (U = 2.5 eV on Fe)", "starting_structure": "a calculated one from the Open Quantum Materials Database"}, "ground_state": {"method": "r²SCAN+U", "program": "dft", "energy_above_hull_meV_per_atom": 27, "magnetic_order": "antiferromagnetic"}, "notes_on_the_results": {"notes": ["Every transition is moved up by 0.63 eV, which makes the least direct gap 3.32 eV, as in HSE06. The band gap in HSE06 is 3.27 eV, and without phonons nothing is absorbed between the two.", "The transition across r²SCAN+U's least direct gap is weak: its Kane energy 2|p|²/m is 0.13 eV, as a mean over polarisations. The first transition at that point whose mean Kane energy is 1 eV or more lies 1.16 eV higher.", "The polarisations' onsets lie close together: their spread, from where one reaches 1 per μm to where all do, is 0.07 eV.", "Up to 10 eV, the mean ε₂, smoothed by 0.1 eV, has peaks of 4.2 at 5.4 eV and 3.9 at 6.7 eV.", "The remaining notes are on the crystal's structure and ground state.", "The crystal's relaxation began in space group P-31m with 9 atoms in the primitive cell, and didn't keep that symmetry."]}, "run_times": {"this_property": ["HSE06 single point with band energies (18 atoms, 24 k-points, bands at 4 k-points, spin-polarised): 48 s on 16 vCPUs (Intel Xeon).", "r²SCAN+U single point with independent-particle optics (18 atoms, 96 k-points, 24-point k-mesh for the optics, 189 bands, k·p interpolation between the k-points, spin-polarised): 90 s on 16 vCPUs (Intel Xeon).", "r²SCAN+U single point with independent-particle optics (18 atoms, 96 k-points, 1 k-point for the optics, 56 empty bands, spin-polarised): 37 s on 16 vCPUs (Intel Xeon).", "Together these used 47 vCPU-minutes."]}}